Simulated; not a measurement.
{"formula": "V3Sn", "space_group": "Pm-3n", "property": "surface energy and work function", "of": {"face": "(1 0 0)", "termination": "half a plane of V, with V2Sn at 1.26 Å beneath it as cut"}, "method": {"name": "r²SCAN on a slab", "program": "dft", "known_error": "In our r²SCAN tests on four faces of Fe and Ni, work functions were 0.25 to 1.0 eV too low, and Fe's mean surface energy matched measurement; other magnets' are untested."}, "notes": ["The slab was started in the crystal's magnetic order, and no other was tried at the face.", "The surface stress is rough: in our test on one face of a metal, it went from 0.8 to 1.9 N/m with the mesh and the thickness.", "The moments are sizes, for each element's outermost atoms, however deep those lie. Each is within a sphere whose radius is about 0.4 of its atom's shortest bond, so a change in that bond at the face changes the value by that alone.", "The cut leaves half of one plane on each side, and a face that ends in a whole plane can have very different values.", "The cut breaks 35.6 V–V (2.51 to 3.16 Å) and 23.7 V–Sn (2.79 to 2.83 Å) bonds per nm², for the two new faces together.", "The slab is bare and stoichiometric. A learned potential (PET-OMat) chose its cut and starting positions, from which r²SCAN relaxed it. A reconstruction may have been missed, and no other thickness was tried.", "The values leave out spin–orbit coupling.", "The remaining notes are on the crystal's structure and ground state.", "r²SCAN can give a metal moments that are too large, or that the real one lacks, and can choose the wrong order.", "r²SCAN's large moments on V made several metals' volumes over 5% too large in our tests."], "caution": "The crystal's structure or ground state is in some doubt; see the notes after the results.", "values": {"surface_energy_J_per_m2": 1.94, "work_function_eV": 4.02, "tensile_surface_stress_averaged_over_directions_N_per_m": 1.7, "outer_atoms_move_out_from_slab_middle_A": {"V": -0.18}, "moment_within_spheres_of_topmost_atoms_μB": {"V": 2.14}, "their_moment_within_spheres_in_the_crystal_μB": {"V": 1.51}}, "structure": {"cell": {"a": 5.027}, "sites": [["V", "6c", 0.25, 0, 0.5], ["Sn", "2a", 0, 0, 0]], "relaxed_in": "r²SCAN", "starting_structure": "a measured one from the Crystallography Open Database", "slab": {"atoms": 48, "thickness_A": 15.1, "surface_cell": {"a": 7.1, "b": 7.12, "gamma": 90.0}}}, "ground_state": {"method": "r²SCAN", "program": "dft", "energy_above_hull_meV_per_atom": 0, "magnetic_order": "antiferromagnetic"}, "notes_on_the_results": {"notes": ["Another cut of this face gives 1.95 J/m², as the mean of its two sides.", "The remaining notes are on the crystal's structure and ground state.", "In its magnetic order, a distortion strains the crystal by up to 0.3% and shifts atoms by up to 0.04 Å, which is averaged out in the structure that is given.", "Spin–orbit coupling takes the ground state's density of states at the Fermi level from 0.18 to 0.30 per eV per atom."]}, "run_times": {"this_property": ["The learned potential PET-OMat, first guess at the structure, which DFT may not use (8 atoms): 7 s on 4 vCPUs (Intel Xeon).", "The learned potential PET-OMat, screening and relaxations of candidate slabs, 3 runs (at most 96 atoms): from 67 s (1 face) to 1.9 min (8 faces) on 16 vCPUs, summing to 4.4 min.", "r²SCAN relaxation in a fixed cell, 8 runs (spin-polarised, cell with vacuum): from 12 min (24 atoms, 48 k-points, 8 steps) to 1.7 h (64 atoms, 18 k-points, 6 steps) on 16 vCPUs, summing to 6.4 h.", "r²SCAN single point, 13 runs (spin-polarised): from 2.0 min (8 atoms, 1,472 k-points) to 42 min (48 atoms, 44 k-points, cell with vacuum) on 16 vCPUs, summing to 2.4 h.", "r²SCAN single point, 2 runs (64 atoms, 40 k-points, spin-polarised, cell with vacuum): 12 to 25 min each on 32 vCPUs (AMD EPYC).", "Together these used 160 vCPU-hours.", "These runs were for 8 cuts of its faces together."]}}